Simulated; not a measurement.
{"formula": "Hf2Rh2Ag", "space_group": "P4/mbm", "property": "Bader charges", "method": {"name": "r²SCAN, with Bader's analysis of the density", "program": "our DFT code", "known_error": "In our tests on over 100 crystals, our DFT code's and VASP's mean charges of an element differed by 0.01 e in the median, and by about 0.3 e at most, in perchlorates, where our DFT code's match a calculation with all the electrons."}, "notes": ["A Bader charge is not an oxidation state: in a salt it's usually smaller, and in an alloy it also counts how the atoms share the space.", "Our own script averages the atoms' charges, and gives any maximum of the density on a bond between two like atoms of a non-metal or metalloid to those atoms.", "Electrons between the atoms, as in an electride, count as an atom's unless the density has a maximum there.", "The values leave out spin–orbit coupling."], "structure": {"cell": {"a": 7.536, "c": 3.138}, "sites": [["Hf", "4g", 0.1603, 0.6603, 0], ["Rh", "4h", 0.3628, 0.8628, 0.5], ["Ag", "2b", 0, 0, 0.5]], "relaxed_in": "r²SCAN", "starting_structure": "a calculated one from the Alexandria database"}, "values": {"mean_charges_e": {"Hf": 1.67, "Rh": -1.49, "Ag": -0.37}, "mean_basin_volumes_Å3": {"Hf": 13.5, "Rh": 20.9, "Ag": 20.3}}, "ground_state": {"method": "r²SCAN", "program": "our DFT code", "energy_above_hull_meV_per_atom": 111, "magnetic_order": "none"}, "run_times": {"this_property": ["Our DFT code, r²SCAN single point with Bader charges (10 atoms, 500 k-points): 53 s on 4 vCPUs (Intel Xeon)."]}}